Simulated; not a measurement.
{"material": "amorphous Y₂O₃", "defect": "Mo in place of Y", "method": "These results are calculated by density functional theory, in the hybrid HSE06 unless a key names another functional. The film is modelled by 6 periodic cells, with no surface, which were chosen from 12 for a low energy and a wide gap. First the learned potential PET-MAD-S 1.6 quenched them from the melt at about 600 K/ps, with springs to keep hot anions from pairing. r²SCAN then aged each by keeping whichever of over 100 local disturbances lowered it, and r²SCAN+rVV10 relaxed it to zero stress. Plain r²SCAN then relaxed its atoms once more. Each site is a random Y atom of a cell. The film only relaxes about the defect, and isn't melted or annealed with it, so an impurity that was there during growth may be bonded otherwise. Our plane-wave PAW DFT code relaxed each charge at fixed volume and spin, first in r²SCAN (500 eV) from distorted starts and from the neighbouring charges' structures, and then in HSE06 (450 eV) from the best of those, at the k-point (¼, ¼, ¼), with Γ too for the band edges. Spin–orbit coupling and zero-point motion are left out. Charged cells have Kumagai and Oba's correction, and vertical levels that of Gake et al., both in our own code, with the film's dielectric constants from perturbation theory in r²SCAN, at Γ in one to three of its cells.", "known_error": "In our tests, mostly on vacancies, H and main-group guests in oxides and nitrides, a site's thermodynamic level in HSE06 moved by 0.05 eV in VASP at the same structures (root mean square), by 0.2 in a cell four times as large, and by 0.2 with 60% more starts, which moved a mean of six sites by 0.1. Most hardly moved, and a few by 1 eV or more. Those starts moved HSE06's vertical levels by 0.4 eV, and formation energies in both HSE06 and r²SCAN by 0.2, apart from two sites in Si₃N₄. Where we compared them, HSE06's gaps of such cells lay from about 1.5 eV under measured ones (SiO₂ and AlN) to about 1 over (Nb₂O₅), so whether a level near an edge is in a real film's gap isn't settled.", "check_against_measurements": "In HSE06, eleven vertical levels in amorphous oxides were 0.9 eV from measured absorption, photoemission and detrapping energies (root mean square), which misses our bar of 0.6, though an absorption also has the attraction that these leave out. The error in a change was 1.2 eV, against 2.1 for predicting none. HSE06's thermodynamic levels in two silicate glasses failed against redox potentials in melts: under 80% of pairs were in order, and changes were worse than predicting none. A melt compensates each charge and these cells don't, and the errors follow the defect's charge, by about 1 eV for each unit.", "definitions": "A level is the Fermi level at which two relaxed charges are equal in energy, whatever barrier lies between them. A vertical level keeps the atoms of its first charge, and has no attraction between electron and hole. Each method's edges are its own highest filled and lowest empty levels of the same cell with nothing added. They can be tail states, and they and the film's own traps can lie on the miscoordinated atoms that a fast quench leaves. U is the level at which a charge gains an electron less that at which it loses one. It is given only at sites where every carrier is on or beside the defect, and the spin on the Mo changes in both steps with no bond between anions made or broken, so its mean needn't be the difference of the mean levels. A carrier counts as spread if under about half of it lies in a sphere of 15 atoms' volume. So small a cell can't hold a shallow, hydrogen-like state. A state with no unpaired electron is spin-restricted. Each method has its own state of each charge, which is the lowest that it found, except that one with a spread carrier has to be 0.7 eV lower to count, and one with a carrier trapped elsewhere 0.5 eV. Charges that weren't tried can be lower, as the film itself can trap further carriers. A bond is any contact within 0.45 Å of the covalent radii's sum that no third atom bridges at over 80°. Formation energies have the Fermi level at the method's own valence edge, and exchange atoms with bcc Mo and hcp Y. They leave out what the glass itself gained, where undoing the defect shows a gain. If the Mo held all the change, its formal valence would be the charge plus 3. An atom's spin or share is that in its Voronoi cell.", "charges_tried": ["+3", "+2", "+1", "0", "−1"], "site": "2 of 6", "place_angstrom": [6.23, 4.97, 9.73], "bonds_of_the_Y_that_was_there_in_r2scan": "O at 2.15, O at 2.25, O at 2.26, O at 2.28, O at 2.42, O at 2.49, O at 2.75 Å", "the_host_cells_atoms_by_number_of_bonds_in_r2scan": {"O": {"3": 4, "4": 47, "5": 11, "6": 1}, "Y": {"5": 3, "6": 27, "7": 12}}, "structure_before_relaxing_made_from_the_r2scan_host": {"lattice_angstrom": [[11.455, 0.092, 0.089], [0.092, 11.572, -0.126], [0.09, -0.124, 11.455]], "positions_angstrom": {"O1": [4.15, 7.59, 1.45], "O2": [3.32, 0.15, 6.39], "O3": [8.5, 4.75, 6.51], "O4": [3.83, 10.41, 1.2], "O5": [8.92, -0.12, 9.25], "O6": [6.04, 8.79, 7.03], "O7": [9.26, 0.54, 0.74], "O8": [3.21, 8.21, 4.24], "O9": [7.37, 13.41, 3.68], "O10": [1.26, 9.61, 11.35], "O11": [6.5, 11.57, 6.21], "O12": [5.16, 11.05, 3.72], "O13": [8.3, 5.73, 9.24], "O14": [3.01, 2.7, 5.67], "O15": [9.29, 10.28, 6.3], "O16": [1.17, 6.9, 1.52], "O17": [6.45, 7.54, 3.89], "O18": [9.6, 9.3, 11.13], "O19": [0.4, 8.62, 5.49], "O20": [8.01, 2.88, 9.54], "O21": [9.29, 7.41, 6.0], "O22": [3.98, 9.68, 9.86], "O23": [5.86, 2.96, 6.08], "O24": [5.26, 3.22, 8.71], "O25": [3.63, 4.9, 2.21], "O26": [6.92, 2.19, 1.05], "O27": [11.32, 3.53, 6.54], "O28": [2.97, 9.13, 7.36], "O29": [8.6, 8.38, 8.49], "O30": [8.04, 9.95, 3.77], "O31": [5.69, 5.8, 7.68], "O32": [11.65, 6.33, 7.05], "O33": [6.07, 7.44, 9.97], "O34": [3.59, 5.32, 4.93], "O35": [9.76, 6.69, 3.42], "O36": [2.46, 3.6, 8.33], "O37": [0.7, 0.8, 0.2], "O38": [7.3, 8.3, 1.05], "O39": [4.67, 4.47, 11.12], "O40": [4.44, 2.32, 3.11], "O41": [-0.59, 4.27, 9.55], "O42": [10.25, 3.59, 0.99], "O43": [6.17, 0.18, 9.04], "O44": [7.22, 5.12, 11.94], "O45": [0.8, 5.19, 4.1], "O46": [1.7, 10.59, 3.31], "O47": [2.89, 6.92, 9.91], "O48": [2.9, 0.8, 9.14], "O49": [0.15, 7.43, 9.55], "O50": [6.61, 10.89, 0.46], "O51": [6.46, 4.93, 3.2], "O52": [9.55, 3.8, 3.85], "O53": [9.9, 0.8, 3.59], "O54": [0.5, 0.48, 5.97], "O55": [8.9, 1.73, 6.65], "O56": [0.16, 10.06, 8.44], "O57": [1.88, 4.11, 11.0], "O58": [9.65, 6.49, 0.62], "O59": [10.59, 9.57, 2.28], "O60": [4.03, 1.57, 0.29], "O61": [0.95, 2.18, 3.07], "O62": [2.92, 6.2, 7.37], "O63": [-0.2, 1.56, 8.88], "Y64": [9.75, 3.48, 7.99], "Y65": [6.03, 9.42, 4.78], "Y66": [4.6, 6.49, 3.45], "Y67": [7.4, 3.78, 4.8], "Y68": [0.33, 2.67, 10.79], "Y69": [7.76, 6.56, 2.3], "Y70": [1.9, -1.37, 5.56], "Y71": [1.86, 8.81, 9.34], "Y72": [5.47, 3.79, 1.54], "Y73": [1.27, 5.49, 8.82], "Y74": [7.63, 10.21, 7.83], "Y75": [5.14, 0.53, 1.92], "Y76": [10.67, 8.26, 7.6], "Y77": [8.28, 7.58, 10.51], "Y78": [7.5, 0.82, 10.76], "Y79": [4.35, 10.89, 8.0], "Y80": [6.79, 1.95, 7.79], "Y81": [10.51, 11.75, 7.42], "Y82": [4.1, 4.32, 6.89], "Y83": [-0.35, 5.28, 2.22], "Y84": [9.95, 8.81, 4.38], "Y85": [8.99, 4.65, -0.48], "Y86": [1.83, 1.78, 7.3], "Y87": [1.93, 6.74, 5.53], "Y88": [11.24, 8.05, 11.92], "Y89": [11.06, 2.31, 4.8], "Y90": [4.47, 7.55, 8.27], "Y91": [2.95, 5.94, 0.39], "Y92": [11.67, 0.2, 2.39], "Y93": [2.51, 8.91, 2.22], "Y94": [10.78, 11.05, 10.46], "Y95": [3.64, 2.83, 10.08], "Y96": [8.29, 11.86, 4.87], "Y97": [7.64, 6.74, 7.28], "Y98": [2.63, 3.6, 3.69], "Y99": [5.28, 8.99, 0.15], "Y100": [8.83, 2.24, 2.2], "Y101": [10.34, 5.51, 5.44], "Y102": [4.73, 1.3, 5.06], "Y103": [2.81, -0.21, 11.18], "Y104": [8.48, 10.14, 1.53], "Mo105": [6.23, 4.97, 9.73]}}, "gap_in_hse06_ev": 5.22, "gap_in_r2scan_ev": 4.22, "levels": [{"charges": "+3/+2", "above_valence_edge_in_hse06_ev": 1.85, "below_conduction_edge_in_hse06_ev": 3.37, "above_valence_edge_in_r2scan_ev": 1.28}, {"charges": "+2/+1", "above_valence_edge_in_hse06_ev": 2.41, "below_conduction_edge_in_hse06_ev": 2.81, "above_valence_edge_in_r2scan_ev": 1.83}, {"charges": "+1/0", "above_valence_edge_in_hse06_ev": 3.28, "below_conduction_edge_in_hse06_ev": 1.94, "above_valence_edge_in_r2scan_ev": 2.62}, {"charges": "0/−1", "above_valence_edge_in_hse06_ev": 4.3, "below_conduction_edge_in_hse06_ev": 0.92, "above_valence_edge_in_r2scan_ev": 3.51}], "vertical_levels": [{"from_charge": "+3", "to_charge": "+2", "above_valence_edge_in_hse06_ev": 2.99, "below_conduction_edge_in_hse06_ev": 2.24}, {"from_charge": "+2", "to_charge": "+3", "above_valence_edge_in_hse06_ev": 0.74, "below_conduction_edge_in_hse06_ev": 4.48}, {"from_charge": "+2", "to_charge": "+1", "above_valence_edge_in_hse06_ev": 3.53, "below_conduction_edge_in_hse06_ev": 1.7}, {"from_charge": "+1", "to_charge": "+2", "above_valence_edge_in_hse06_ev": 1.3, "below_conduction_edge_in_hse06_ev": 3.92}, {"from_charge": "+1", "to_charge": "0", "above_valence_edge_in_hse06_ev": 4.37, "below_conduction_edge_in_hse06_ev": 0.86}, {"from_charge": "0", "to_charge": "+1", "above_valence_edge_in_hse06_ev": 2.13, "below_conduction_edge_in_hse06_ev": 3.09}, {"from_charge": "0", "to_charge": "−1", "above_valence_edge_in_hse06_ev": 5.36, "below_conduction_edge_in_hse06_ev": -0.14, "notes_on_hse06": ["Here it lies within the conduction band."]}, {"from_charge": "−1", "to_charge": "0", "above_valence_edge_in_hse06_ev": 2.31, "below_conduction_edge_in_hse06_ev": 2.91}], "u_by_charge_in_hse06_ev": {"+2": 0.56, "+1": 0.87, "0": 1.02}, "gained_by_the_glass_itself_in_r2scan_ev": 0.02, "states_in_hse06": [{"charge": "+3", "unpaired_electrons": 0, "lowest_of_the_charges_tried_at_fermi_levels": "below 1.85 eV", "formation_energy_in_r2scan_ev": -0.22, "correction_included_in_hse06_ev": 0.91, "bonds_of_the_added_Mo": "O at 1.86, O at 1.88, O at 1.90, O at 1.94, O at 1.95, O at 1.99 Å", "unpaired_electrons_tried_in_either_method": [0], "starts": {"HSE06": 1, "r²SCAN": 6}, "largest_force_ev_per_angstrom": 0.011, "relaxed_positions_of_atoms_that_moved_over_0.15_angstrom": {"O1": [4.01, 7.65, 1.36], "O8": [3.09, 8.15, 4.13], "O13": [7.87, 5.51, 9.25], "O16": [1.07, 6.79, 1.45], "O20": [8.36, 2.6, 9.44], "O24": [5.78, 3.59, 9.07], "O25": [3.66, 4.87, 2.07], "O26": [7.36, 2.72, 0.73], "O29": [8.52, 8.19, 8.55], "O31": [5.6, 5.81, 7.92], "O33": [5.84, 7.21, 10.0], "O36": [2.71, 3.67, 8.24], "O39": [4.72, 4.76, 10.95], "O44": [7.0, 5.33, 11.5], "O48": [3.01, 0.94, 9.18], "O50": [6.57, 11.0, 0.59], "O51": [6.56, 4.89, 3.03], "O57": [2.01, 4.03, 10.87], "O58": [9.48, 6.4, 0.63], "O60": [4.18, 1.71, 0.29], "O62": [2.92, 6.27, 7.23], "O63": [-0.07, 1.67, 8.76], "Y64": [9.91, 3.42, 7.98], "Y66": [4.51, 6.55, 3.32], "Y75": [5.02, 0.43, 2.03], "Y77": [8.25, 7.44, 10.62], "Y80": [6.99, 1.99, 7.78], "Y82": [4.09, 4.42, 6.7], "Y85": [8.76, 4.32, -0.47], "Y90": [4.33, 7.62, 8.19], "Y93": [2.37, 8.94, 2.18], "Y95": [3.77, 2.91, 10.01], "Mo105": [6.07, 5.3, 9.79]}}, {"charge": "+2", "unpaired_electrons": 1, "carriers": "on or beside the defect", "lowest_of_the_charges_tried_at_fermi_levels": "above 1.85 eV and below 2.41 eV", "formation_energy_in_r2scan_ev": 1.06, "correction_included_in_hse06_ev": 0.41, "bonds_of_the_added_Mo": "O at 1.87, O at 1.94, O at 1.96, O at 2.02, O at 2.04, O at 2.08 Å", "atoms_with_most_spin": [{"atom": "Mo105", "spin": 0.73}], "unpaired_electrons_tried_in_either_method": [1], "starts": {"HSE06": 1, "r²SCAN": 7}, "largest_force_ev_per_angstrom": 0.038, "relaxed_positions_of_atoms_that_moved_over_0.15_angstrom": {"O1": [4.02, 7.64, 1.38], "O8": [3.08, 8.15, 4.14], "O13": [7.88, 5.56, 9.25], "O20": [8.35, 2.61, 9.44], "O24": [5.69, 3.5, 9.04], "O26": [7.35, 2.71, 0.73], "O29": [8.55, 8.23, 8.55], "O31": [5.63, 5.8, 7.89], "O33": [5.93, 7.3, 10.03], "O36": [2.67, 3.66, 8.25], "O39": [4.72, 4.7, 10.99], "O44": [7.03, 5.41, 11.63], "O48": [3.01, 0.91, 9.16], "O50": [6.58, 11.02, 0.59], "O51": [6.53, 4.89, 3.07], "O57": [1.97, 4.05, 10.88], "O58": [9.51, 6.42, 0.63], "O60": [4.14, 1.68, 0.29], "O63": [-0.08, 1.67, 8.77], "Y64": [9.9, 3.43, 7.98], "Y75": [5.01, 0.44, 2.01], "Y77": [8.22, 7.45, 10.61], "Y80": [6.95, 2.0, 7.81], "Y82": [4.11, 4.41, 6.75], "Y85": [8.7, 4.35, -0.47], "Mo105": [6.04, 5.28, 9.79]}}, {"charge": "+1", "unpaired_electrons": 2, "carriers": "on or beside the defect", "lowest_of_the_charges_tried_at_fermi_levels": "above 2.41 eV and below 3.28 eV", "formation_energy_in_r2scan_ev": 2.88, "correction_included_in_hse06_ev": 0.11, "bonds_of_the_added_Mo": "O at 1.96, O at 2.05, O at 2.06, O at 2.09, O at 2.10, O at 2.13 Å", "atoms_with_most_spin": [{"atom": "Mo105", "spin": 1.56}], "other_minima": [{"uncorrected_energy_over_this_in_hse06_ev": 0.52, "unpaired_electrons": 0}], "unpaired_electrons_tried_in_either_method": [0, 2], "starts": {"HSE06": 2, "r²SCAN": 13}, "largest_force_ev_per_angstrom": 0.036, "relaxed_positions_of_atoms_that_moved_over_0.15_angstrom": {"O8": [3.1, 8.14, 4.16], "O13": [7.99, 5.6, 9.26], "O20": [8.31, 2.63, 9.44], "O24": [5.54, 3.45, 8.92], "O26": [7.34, 2.72, 0.73], "O31": [5.66, 5.83, 7.87], "O36": [2.61, 3.64, 8.27], "O44": [7.04, 5.45, 11.65], "O50": [6.58, 11.03, 0.59], "O63": [-0.1, 1.65, 8.78], "Y75": [4.99, 0.42, 2.01], "Y77": [8.21, 7.46, 10.59], "Y85": [8.7, 4.39, -0.48], "Mo105": [6.04, 5.28, 9.81]}}, {"charge": "0", "unpaired_electrons": 3, "carriers": "on or beside the defect", "lowest_of_the_charges_tried_at_fermi_levels": "above 3.28 eV and below 4.30 eV", "formation_energy_in_r2scan_ev": 5.5, "bonds_of_the_added_Mo": "O at 2.04, O at 2.13, O at 2.17, O at 2.18, O at 2.19, O at 2.21 Å", "atoms_with_most_spin": [{"atom": "Mo105", "spin": 2.35}, {"atom": "O39", "spin": 0.11, "from_the_added_atom_angstrom": 2.0, "bonds": "Mo at 2.04, Y at 2.18, Y at 2.20, Y at 2.25 Å"}], "other_minima": [{"uncorrected_energy_over_this_in_hse06_ev": 0.34, "unpaired_electrons": 1}], "unpaired_electrons_tried_in_either_method": [1, 3], "starts": {"HSE06": 2, "r²SCAN": 13}, "largest_force_ev_per_angstrom": 0.039, "relaxed_positions_of_atoms_that_moved_over_0.15_angstrom": {"O6": [5.93, 8.95, 7.09], "O13": [8.09, 5.62, 9.26], "O20": [8.31, 2.62, 9.44], "O24": [5.52, 3.38, 8.87], "O26": [7.34, 2.68, 0.75], "O44": [7.05, 5.37, 11.79], "O50": [6.59, 11.03, 0.59], "O63": [-0.09, 1.64, 8.79], "Y75": [5.0, 0.46, 1.99], "Y85": [8.69, 4.39, -0.48], "Y97": [7.69, 6.6, 7.33], "Mo105": [6.07, 5.27, 9.8]}}, {"charge": "−1", "unpaired_electrons": 4, "carriers": "on or beside the defect", "lowest_of_the_charges_tried_at_fermi_levels": "above 4.30 eV", "formation_energy_in_r2scan_ev": 9.01, "correction_included_in_hse06_ev": 0.08, "bonds_of_the_added_Mo": "O at 2.05, O at 2.10, O at 2.12, O at 2.14 Å", "atoms_with_most_spin": [{"atom": "Mo105", "spin": 3.12}, {"atom": "O39", "spin": 0.16, "from_the_added_atom_angstrom": 2.0, "bonds": "Mo at 2.05, Y at 2.16, Y at 2.24, Y at 2.25 Å"}, {"atom": "O31", "spin": 0.14, "from_the_added_atom_angstrom": 2.1, "bonds": "Mo at 2.14, Y at 2.26, Y at 2.29, Y at 2.30 Å"}, {"atom": "O13", "spin": 0.1, "from_the_added_atom_angstrom": 2.1, "bonds": "Mo at 2.10, Y at 2.23, Y at 2.27, Y at 2.29 Å"}], "other_minima": [{"uncorrected_energy_over_this_in_hse06_ev": 0.08, "unpaired_electrons": 4}, {"uncorrected_energy_over_this_in_hse06_ev": 0.11, "unpaired_electrons": 2}], "unpaired_electrons_tried_in_either_method": [0, 2, 4], "starts": {"HSE06": 3, "r²SCAN": 16}, "largest_force_ev_per_angstrom": 0.028, "relaxed_positions_of_atoms_that_moved_over_0.15_angstrom": {"O2": [3.2, 0.26, 6.55], "O4": [3.77, 10.51, 1.36], "O6": [6.26, 8.51, 6.83], "O9": [7.41, 13.37, 3.49], "O12": [5.08, 11.08, 3.94], "O13": [8.13, 5.72, 9.27], "O20": [8.09, 2.69, 9.37], "O22": [3.82, 10.07, 10.08], "O24": [4.73, 2.17, 8.22], "O26": [7.39, 2.76, 0.72], "O28": [3.15, 9.29, 7.51], "O29": [8.73, 8.27, 8.49], "O31": [5.68, 5.7, 7.83], "O33": [6.2, 8.3, 9.74], "O37": [0.55, 0.9, 0.31], "O43": [6.26, 0.06, 9.14], "O44": [7.06, 5.48, 11.78], "O47": [3.04, 7.08, 9.89], "O48": [2.54, 1.0, 9.43], "O50": [6.6, 11.1, 0.68], "O60": [4.19, 1.74, 0.36], "Y71": [1.96, 8.96, 9.41], "Y74": [7.55, 10.03, 7.95], "Y75": [5.06, 0.5, 2.16], "Y79": [4.25, 11.35, 8.3], "Y85": [8.73, 4.48, -0.48], "Y86": [1.73, 1.91, 7.32], "Y99": [5.25, 9.22, 0.15], "Y100": [8.97, 2.25, 2.15], "Y102": [4.65, 1.34, 5.27], "Y103": [2.7, 0.01, 11.42], "Mo105": [6.17, 5.27, 9.87]}}]}